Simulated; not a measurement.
{"formula": "AgGaTeS", "space_group": "I2_12_12_1", "property": "relaxed structure and formation energy", "method": {"name": "r²SCAN+rVV10", "program": "dft", "known_error": "On compounds with a large volume per atom in our tests, it missed measured formation enthalpies by 0.06 eV per atom and volumes by 1.7% on average. Its competing phases and elements may have used one too. Put on one zero, their energies agreed within 0.13 meV per atom in nine of ten, but about one magnetic run in fifty ended in another state."}, "notes": ["A learned potential took the relaxation's first steps, and DFT finished it. No distortion of lower symmetry was looked for, except any that an order of spins or orbitals brings, so the crystal may be unstable against one.", "The values with spin–orbit coupling rest on a further run, with no atom moved. All the others leave it out.", "The hull is built from a list of measured and predicted phases of these elements, in the same method. Most of those were relaxed by a learned potential and then loosely by DFT, which in a few left the potential's cell as it was.", "In our tests the cohesive energies of 22 transition metals missed by 0.4 eV per atom on average, and a compound carries its elements' errors in proportion.", "The formation energy is relative to fcc Ag, α-Ga, trigonal Te and orthorhombic S₈.", "Our list of phases has no other structure of this formula, so none was compared.", "r²SCAN+rVV10 puts Cu's and Ag's filled d levels too high, so such a compound's gap is typically 0.6 to 1.1 eV too narrow, and can close."], "values": {"formation_energy_eV_per_atom": -0.428, "energy_above_hull_meV_per_atom": 34, "cohesive_energy_eV_per_atom": 3.37, "band_gap_eV": 1.06, "gap_is_direct": false, "least_direct_gap_eV": 1.12, "density_g_per_cm3": 5.55, "volume_Å3_per_atom": 25.24, "magnetic_order": "none", "formation_energy_with_spin_orbit_eV_per_atom": -0.423, "band_gap_with_spin_orbit_eV": 1.03, "least_direct_gap_with_spin_orbit_eV": 1.03, "dimensions_of_bonding": 3, "is_polar": false, "nearest_neighbours_Å": {"Ga–S": 2.31, "Ag–S": 2.58, "Ga–Te": 2.59}, "neighbours": {"Ag": "2 S at 2.58 Å and 2 Te at 2.79 Å [AgS₂Te₂, with angles of 97, 101, 111 and 135°]", "Ga": "2 S at 2.31 Å (112° apart) and 2 Te at 2.59 Å [GaS₂Te₂ tetrahedron]", "Te": "2 Ga at 2.59 Å and 2 Ag at 2.79 Å", "S": "2 Ga at 2.31 Å (115° apart) and 2 Ag at 2.58 Å"}, "shortest_distances_of_other_pairs_Å": {"Ag–Ag": 3.52, "Ag–Ga": 3.88, "Ga–Ga": 3.89}, "lowest_mixture_of_other_formulas": [{"formula": "AgGaS2", "space_group": "I-42d", "share_of_atoms": 0.5, "formation_energy_eV_per_atom": -0.622, "structure_is_from": "the Materials Project"}, {"formula": "AgGaTe2", "space_group": "I-42d", "share_of_atoms": 0.5, "formation_energy_eV_per_atom": -0.301, "structure_is_from": "the Materials Project"}], "energy_above_that_mixture_meV_per_atom": 34}, "structure": {"cell": {"a": 5.803, "b": 6.272, "c": 11.094}, "sites": [["Ag", "4c", 0, 0.25, 0.0898], ["Ga", "4c", 0, 0.25, 0.6168], ["Te", "4a", 0.2521, 0, 0.25], ["S", "4b", 0.25, 0.5513, 0]], "relaxed_in": "r²SCAN+rVV10", "before_relaxation": {"source": "a calculated one from the Open Quantum Materials Database", "space_group": "I2_12_12_1", "cell": {"a": 5.948, "b": 6.289, "c": 11.304}, "sites": [["Ag", "4c", 0, 0.25, 0.0967], ["Ga", "4c", 0, 0.25, 0.6146], ["Te", "4a", 0.256, 0, 0.25], ["S", "4b", 0.25, 0.548, 0]]}}, "notes_on_the_results": {"notes": ["Through its 2 Te and 2 S, Ag shares corners with 4 Ag (Ag–S/Te–Ag 86 to 117°) and 8 Ga. Through its 2 Te and 2 S, Ga shares corners with 8 Ag and 4 Ga (Ga–S/Te–Ga 113 to 115°).", "No moments survive from a start with parallel spins.", "The band gap is indirect, from the zone-boundary point k = (0, 0, 1) to Γ. The least direct gap lies at Γ. Here k is in the reciprocal axes of the conventional cell."]}, "run_times": {"relaxation_and_ground_state": ["The learned potential PET-MAD, first guess at the structure, which DFT may not use (8 atoms): 10 s on 4 vCPUs (Intel Xeon).", "r²SCAN+rVV10 single point, 3 runs (8 atoms): from 9 s (32 k-points) to 22 s (200 k-points) on 4 vCPUs (AMD EPYC), summing to 53 s.", "r²SCAN+rVV10 relaxation (8 atoms, 96 k-points, 7 steps): 14 s on 16 vCPUs (AMD EPYC).", "r²SCAN+rVV10 single point with band energies, 3 runs (8 atoms, 48 k-points): from 15 s (bands at 15 k-points) to 31 s (bands at 76 k-points) on 4 vCPUs (AMD EPYC), summing to 61 s.", "r²SCAN+rVV10+SOC single point with band energies (8 atoms, 32 k-points, bands at 9 k-points): 10 s on 16 vCPUs (AMD EPYC).", "Together these used 15 vCPU-minutes."]}}